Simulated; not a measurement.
{"formula": "Ga(SO4)F", "space_group": "C2/c", "property": "surface energy and band edges", "of": {"face": "(1 1 -1)", "termination": "O, with S at 1.47 Å, O at 1.75 Å and 2 O at 2.02 Å beneath it as cut"}, "method": {"name": "r²SCAN on a slab, with HSE06 for the band edges that are marked so", "program": "dft", "known_error": "In our tests on ten faces, ionisation energies were on average 0.4 eV off in HSE06 and 0.8 in r²SCAN, and up to 1.1 and 1.7 too low (MgO), and seven faces' affinities 0.3 and 0.4 eV off on average, and up to 0.9 and 1.2; the surface energy is untested."}, "notes": ["The band edges are the crystal's own, and leave out the face's states in the gap.", "The cut isn't flat, but goes round some atoms.", "The cut breaks 5.9 Ga–O (1.94 Å) bonds per nm², for the two new faces together.", "The slab is bare and stoichiometric. A learned potential (PET-OMat) chose its cut and starting positions, from which r²SCAN relaxed it, with its middle held. A reconstruction may have been missed.", "The remaining notes are on the crystal's structure and ground state.", "The gap in r²SCAN is typically 20 to 30% too narrow, by our tests."], "caution": "Some of these results are doubtful; see the notes after them.", "structure": {"cell": {"a": 7.17, "b": 7.021, "c": 7.179, "beta": 119.77}, "sites": [["Ga", "4c", 0.25, 0.25, 0], ["S", "4e", 0, 0.1336, 0.25], ["O", "8f", 0.0986, 0.261, 0.1606], ["O", "8f", 0.1662, 0.0156, 0.4229], ["F", "4e", 0, 0.6639, 0.25]], "relaxed_in": "r²SCAN", "starting_structure": "a calculated one, made by putting other elements into a structure from the Materials Project or the Crystallography Open Database and relaxing it with the learned potential PET-OMat", "slab": {"atoms": 70, "thickness_A": 23.3, "surface_cell": {"a": 5.02, "b": 7.15, "gamma": 110.0}}}, "values": {"surface_energy_J_per_m2": 0.53, "ionisation_energy_eV": 10.56, "electron_affinity_eV": 5.6, "ionisation_energy_hse06_eV": 11.51, "electron_affinity_hse06_eV": 5.26, "gap_at_face_eV": 3.94, "filled_surface_states_above_valence_top_eV": 1.03, "tensile_surface_stress_averaged_over_directions_N_per_m": 1.2, "outer_atoms_move_out_from_slab_middle_A": {"O": 0.01}}, "ground_state": {"method": "r²SCAN", "program": "dft", "energy_above_hull_meV_per_atom": 0, "magnetic_order": "none"}, "notes_on_the_results": {"notes": ["The surface energy isn't converged with thickness: a thinner slab gives 0.58 J/m²."]}, "run_times": {"this_property": ["The learned potential PET-OMat, first guess at the structure, which DFT may not use (14 atoms): 14 s on 4 vCPUs (AMD EPYC).", "The learned potential PET-OMat, screening and relaxations of candidate slabs, 4 runs (at most 128 atoms): from 2.0 min (1 face) to 14 min (13 faces) on 16 vCPUs (AMD EPYC), summing to 21 min.", "r²SCAN relaxation in a fixed cell, 6 runs (cell with vacuum): from 22 s (56 atoms, 9 k-points, 6 steps) to 44 s (84 atoms, 9 k-points, 8 steps) on 16 vCPUs (AMD EPYC), summing to 3.2 min.", "r²SCAN single point, 10 runs: from 8 s (56 atoms, 4 k-points, cell with vacuum) to 4.6 min (98 atoms, 55 k-points, cell with vacuum) on 16 vCPUs (AMD EPYC), summing to 7.8 min.", "r²SCAN single point, 6 runs: from 9 s (14 atoms, 72 k-points) to 28 s (56 atoms, 4 k-points, cell with vacuum) on 4 vCPUs (AMD EPYC), summing to 89 s.", "r²SCAN single point with band energies, 3 runs (cell with vacuum): from 43 s (84 atoms, 9 k-points, bands at 16 k-points) to 58 s (84 atoms, 9 k-points, bands at 20 k-points) on 16 vCPUs (AMD EPYC), summing to 2.5 min.", "r²SCAN single point with band energies (14 atoms, 45 k-points, bands at 1 k-point): 5 s on 4 vCPUs (AMD EPYC).", "HSE06 single point with band energies (14 atoms, 45 k-points, bands at 2 k-points): 12 s on 16 vCPUs (AMD EPYC).", "HSE06 single point, 3 runs (cell with vacuum): from 45 s (56 atoms, 4 k-points) to 2.0 min (42 atoms, 6 k-points) on 16 vCPUs, summing to 3.6 min.", "Together these used 10 vCPU-hours.", "These runs were for 4 cuts of its faces together."]}}